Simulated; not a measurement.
{"formula": "ZnMnIn2F6", "space_group": "Fm-3m", "property": "Bader charges", "method": {"name": "r²SCAN+U (U = 1.7 eV on Mn), with Bader's analysis of the density", "program": "our DFT code", "known_error": "In our tests on over 100 crystals, our DFT code's and VASP's mean charges of an element differed by 0.01 e in the median, and by about 0.3 e at most, in perchlorates, where our DFT code's match a calculation with all the electrons."}, "notes": ["A Bader charge is not an oxidation state: in a salt it's usually smaller, and in an alloy it also counts how the atoms share the space.", "Our own script averages the atoms' charges, and gives any maximum of the density on a bond between two like atoms of a non-metal or metalloid to those atoms.", "The remaining notes are on the crystal's structure and ground state.", "In our tests on five chlorides and bromides, the gap in r²SCAN with a U was up to 1.5 eV too narrow. We have tested no fluoride, whose gap may be several eV too narrow.", "r²SCAN+U can choose the wrong magnetic order, or give one to a crystal that really has none."], "values": {"mean_charges_e": {"Zn": 1.51, "Mn": 1.65, "In": 0.95, "F": -0.84}, "mean_basin_volumes_Å3": {"Zn": 8.5, "Mn": 9.7, "In": 23.8, "F": 13.3}}, "structure": {"cell": {"a": 8.356}, "sites": [["Zn", "4a", 0, 0, 0], ["Mn", "4b", 0.5, 0.5, 0.5], ["In", "8c", 0.25, 0.25, 0.25], ["F", "24e", 0.2451, 0, 0]], "relaxed_in": "r²SCAN+U (U = 1.7 eV on Mn)", "starting_structure": "a calculated one from the Alexandria database"}, "ground_state": {"method": "r²SCAN+U", "program": "our DFT code", "energy_above_hull_meV_per_atom": 62, "magnetic_order": "antiferromagnetic"}, "run_times": {"this_property": ["Our DFT code, r²SCAN+U single point with Bader charges (20 atoms, 216 k-points, spin-polarised): 34 s on 16 vCPUs (AMD EPYC)."]}}